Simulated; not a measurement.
{"formula": "SrLa2Te3", "space_group": "P-3m1", "property": "Bader charges", "method": {"name": "r²SCAN+rVV10, with Bader's analysis of the density", "program": "our DFT code", "known_error": "In our tests on over 100 crystals, our DFT code's and VASP's mean charges of an element differed by 0.01 e in the median, and by about 0.3 e at most, in perchlorates, where our DFT code's match a calculation with all the electrons."}, "notes": ["Sites are numbered by element in the order of the structure's list, and are given only where an element's atoms differ by 0.05 e or more.", "A Bader charge is not an oxidation state: in a salt it's usually smaller, and in an alloy it also counts how the atoms share the space.", "Our own script averages the atoms' charges, and gives any maximum of the density on a bond between two like atoms of a non-metal or metalloid to those atoms.", "Electrons between the atoms, as in an electride, count as an atom's unless the density has a maximum there.", "The values leave out spin–orbit coupling."], "structure": {"cell": {"a": 4.607, "c": 11.331}, "sites": [["Sr", "1a", 0, 0, 0], ["La", "2d", "1/3", "2/3", 0.3446], ["Te", "1b", 0, 0, 0.5], ["Te", "2d", "1/3", "2/3", 0.8283]], "relaxed_in": "r²SCAN+rVV10", "starting_structure": "a calculated one from the Open Quantum Materials Database"}, "values": {"mean_charges_e": {"Sr": 1.45, "La": 1.51, "Te": -1.49}, "charges_of_unlike_sites_e": {"Te1": -1.56, "Te2": -1.45}, "mean_basin_volumes_Å3": {"Sr": 20.3, "La": 25.0, "Te": 46.0}}, "ground_state": {"method": "r²SCAN+rVV10", "program": "our DFT code", "energy_above_hull_meV_per_atom": 15, "magnetic_order": "none"}, "run_times": {"this_property": ["Our DFT code, r²SCAN+rVV10 single point with Bader charges (6 atoms, 605 k-points): 26 s on 4 vCPUs (AMD EPYC)."]}}